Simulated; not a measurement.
{"formula": "Ba6PtS5", "space_group": "C2/m", "property": "large polarons", "method": {"name": "r²SCAN+rVV10, by Fröhlich's model and Feynman's solution of it, from the band masses, the Born charges and the vibrations at Γ, with the response to a field in r²SCAN", "program": "dft", "known_error": "In our tests on six simple semiconductors and halides, the electrons' coupling lay within 20% of the value that follows from measurements in five (listed by Devreese, arXiv:cond-mat/0004497) and was half of it in CuCl (whose measured phonon we took from memory), and holes, edges of d or f bands and compounds of Pb, Bi or Po weren't tested."}, "notes": ["Spin–orbit coupling is left out. Where an edge is made of the levels of Pt, other than s levels, it can change that carrier's mass severalfold, and the other values change with the mass.", "Masses are in electron masses, at the polar phonons' energy from each band edge, and α is the Fröhlich coupling. The model leaves out short-range forces, which can trap a carrier whatever its α.", "Here k is in the reciprocal vectors of the cell that is given.", "The remaining notes are on the crystal's structure and ground state.", "The gap in r²SCAN+rVV10 is typically 20 to 30% too narrow, by our tests.", "With spin–orbit coupling a gap in r²SCAN+rVV10 is usually too narrow, so it needn't be nearer the real one than the gap without."], "structure": {"cell": {"a": 7.816, "b": 13.538, "c": 7.816, "beta": 109.48}, "sites": [["Ba", "4i", 0.2498, 0, 0.7499], ["Ba", "8j", 0.2502, 0.3334, 0.7505], ["Pt", "2a", 0, 0, 0], ["S", "2d", 0, 0.5, 0.5], ["S", "4g", 0, 0.3336, 0], ["S", "4h", 0, 0.1673, 0.5]], "relaxed_in": "r²SCAN+rVV10", "starting_structure": "a calculated one from the Alexandria database"}, "values": {"electron_frohlich_coupling": 3.25, "electron_polaron_binding_meV": 97, "electron_polaron_mass_m_e": 3.0, "hole_frohlich_coupling": null, "hole_polaron_binding_meV": null, "hole_polaron_mass_m_e": null, "mean_longitudinal_polar_phonon_meV": 29}, "ground_state": {"method": "r²SCAN+rVV10", "program": "dft", "energy_above_hull_meV_per_atom": 32, "magnetic_order": "none"}, "notes_on_the_results": {"notes": ["ε∞ is 5.00 and ε₀ is 13.1, and 1/ε∞ − 1/ε₀, as a mean over directions, is 0.124. The longitudinal polar modes that screen most lie at about 31 meV.", "Electrons, at a point near k = (0.44, 0, −0.6): the conductivity mass is 1.4, and α uses ⟨√m⟩² = 1.4. Summed over the polar modes, α is 3.25, and with a mean phonon of 29 meV the length √(ħ/2mω) is 9.7 Å. The polaron is bound by 97.0 meV, and its mass is 3.0. By direction and band, the masses run from about 0.89 to 2.9 or more, so one mass stands for them only roughly. Another valley at the zone-boundary point k = (0, 1, 0.5), 0.05 eV further from the gap, is left out.", "Holes, at the zone-boundary point k = (0, 1, 0.5): the conductivity mass is 1.6, and α uses ⟨√m⟩² = 1.9. Summed over the polar modes, α is 3.72, and with a mean phonon of 29 meV the length √(ħ/2mω) is 8.5 Å. The polaron is bound by 112 meV, and its mass is 7.3. With the band's anisotropy, the coupling adds to the polaron's mass, to first order, as α = 6.44 would in a round band. By direction and band, the masses run from about 0.33 to 16 or more, so one mass stands for them only roughly. The polaron's mass is unsure, since at so strong a coupling it rises steeply with any error in α, and the carrier may trap itself. The conductivity mass and the polaron's mass are unsure, since they depend on how the band is interpolated and averaged between the calculated directions. None of these numbers for the holes counts as a value, since in r²SCAN+rVV10 another valley at a point near k = (0.21, 0.44, −0.27), or a flat stretch of the band, lies within 0.05 eV of their edge, and the model leaves that out.", "Each band within 0.12 eV of an edge is calculated out to 0.4 Å⁻¹ from it, and interpolated smoothly between the calculated directions. The conductivity mass is from the carriers' mean squared speed in those bands, by Boltzmann's weights. Their kT is set to two fifths of the phonons' energy, so that a parabolic band's current would be carried at that energy.", "For the coupling and the range of masses, a band is taken as a parabola in each direction, which understates α and the polaron's mass where it flattens further out. Where it doesn't reach the phonons' energy, the parabola is fitted where it comes nearest to that, and is rough. In the coupling, a split-off band counts by its Boltzmann factor at 300 K, or is left out if it's over 0.04 eV away and flat in some direction. A polaron's mass is the conductivity mass times the factor that Feynman's whole solution gives for the ellipsoid that best fits its band."]}, "run_times": {"this_property": ["r²SCAN+rVV10 finite-difference Γ-point phonons with their ground state (12 atoms, 36 k-points): 96 s on 16 vCPUs (Intel Xeon).", "r²SCAN DFPT permittivity and Born charges with their ground state (12 atoms, 36 k-points, further k-points of its own for the field's response): 42 s on 16 vCPUs (AMD EPYC).", "r²SCAN+rVV10 single point with band energies, 4 runs (12 atoms, 3×3×3 k-mesh): from 10 s (bands at 43 k-points) to 22 s (bands at 197 k-points) on 16 vCPUs (Intel Xeon), summing to 59 s.", "r²SCAN+rVV10 single point with band energies, 2 runs (12 atoms, 3×3×3 k-mesh): 12 s (bands at 1 k-point) and 20 s (bands at 19 k-points) on 4 vCPUs (Intel Xeon).", "Together these used 55 vCPU-minutes."]}}